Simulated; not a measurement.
{"formula": "Zr3Ir", "space_group": "I-42m", "property": "electric field gradients and quadrupole couplings", "method": {"name": "r²SCAN", "program": "dft", "known_error": "These runs use the DFT code's usual PAW data, as the ground state did."}, "notes": ["The gradients are for atoms at rest. Vzz is the tensor's principal value of largest size. A coupling is the size of eQVzz/h, for the isotope's tabulated quadrupole moment Q (Stone, IAEA, INDC(NDS)-0833, 2021). A site's number counts its element's sites in the structure's order.", "Spin–orbit coupling is left out, which can move the gradients at and beside Ir. In our tests it moved some heavy elements' by next to nothing, and Bi's in Bi₂Se₃ by over half.", "The gradients are those of the magnetic state, whose order, uneven filling of the orbitals or slight distortion can give a site a gradient or an asymmetry that the structure's symmetry forbids. Where it makes a site's atoms differ, the largest is given. An NQR line leaves out the hyperfine field of that order, which would split it."], "caution": "Some of these results are doubtful; see the notes after them.", "values": {"sites": {"Zr1": {"Vzz_1e21_V_per_m2": 5.55, "asymmetry": 0.97, "isotope": "91Zr", "quadrupole_coupling_size_MHz": 23.6, "highest_NQR_line_MHz": 6.27}, "Zr2": {"Vzz_1e21_V_per_m2": 11.0, "asymmetry": 0.15, "isotope": "91Zr", "quadrupole_coupling_size_MHz": 46.8, "highest_NQR_line_MHz": 14.0}, "Zr3": {"Vzz_1e21_V_per_m2": 2.7, "asymmetry": 0.65, "isotope": "91Zr", "quadrupole_coupling_size_MHz": 11.5, "highest_NQR_line_MHz": 3.23}, "Ir": {"Vzz_1e21_V_per_m2": 23.4, "asymmetry": 0.79, "Vzz_axis": "at right angles to c", "isotope": "191Ir", "quadrupole_coupling_size_MHz": 462, "highest_NQR_line_MHz": 254}}}, "structure": {"cell": {"a": 10.765, "c": 5.739}, "sites": [["Zr", "8f", 0.354, 0, 0], ["Zr", "8i", 0.096, 0.096, 0.2388], ["Zr", "8i", 0.2053, 0.2053, 0.7446], ["Ir", "8g", 0.2922, 0, 0.5]], "relaxed_in": "r²SCAN", "starting_structure": "a measured one from the Crystallography Open Database"}, "ground_state": {"method": "r²SCAN", "program": "dft", "energy_above_hull_meV_per_atom": 1, "magnetic_order": "ferromagnetic"}, "notes_on_the_results": {"notes": ["By Löwdin's projections in the DFT code, Ir's d orbitals hold 7.97 electrons, and dxy + dx²−y² − (dxz + dyz)/2 − dz² is −0.01, with z along the axis of Vzz. These counts move charge from anions to cations, so they compare only between sites with like neighbours, and to about 0.03 electron. A positive imbalance makes Vzz more positive, but uneven p orbitals, which aren't counted, often outweigh it.", "The gradient at Ir is less sure than the known error says.", "At Zr1, Zr2 and Zr3, a coarser mesh of k-points may change the gradient by up to a quarter, or by 0.04 × 10²¹ V/m² where it is small.", "Where the asymmetry is near 1, Vzz's sign and axis say little.", "The remaining notes are on the crystal's structure and ground state.", "Learned potentials relaxed some other structures of this formula and put them higher, and DFT didn't calculate them, so one may still be lower.", "DFT often gives a metal weak moments that the real one lacks, so this one's may not be real."]}, "run_times": {"this_property": ["r²SCAN single point with electric field gradients (16 atoms, 648 k-points, spin-polarised): 2.6 min on 16 vCPUs (Intel Xeon).", "r²SCAN single point with electric field gradients on a coarser k-mesh as a check (16 atoms, 320 k-points, spin-polarised): 4.1 min on 4 vCPUs (Intel Xeon).", "r²SCAN single point (16 atoms, 320 k-points, spin-polarised): 86 s on 16 vCPUs (AMD EPYC).", "Together these used 82 vCPU-minutes."]}}